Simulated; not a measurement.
{"formula": "BaFe4Sb2O12", "space_group": "I4/m", "property": "altermagnetism and spin splitting", "method": {"name": "r²SCAN+U (U = 2.5 eV on Fe)", "program": "dft", "known_error": "Its classing of a given order agreed with a second analysis for all 137 antiferromagnets in our tests, so it is as sure as the calculated order and structure."}, "notes": ["These values belong to the calculated collinear order, which may well not be the real one, and another order would have others.", "The values leave out spin–orbit coupling.", "The remaining notes are on the crystal's structure and ground state.", "In our tests on oxides, the gap in r²SCAN with a U missed measured ones by 0.5 eV on average, and was about as often too wide as too narrow.", "r²SCAN+U can choose the wrong magnetic order, or give one to a crystal that really has none."], "structure": {"cell": {"a": 10.194, "c": 9.174}, "sites": [["Ba", "4e", 0, 0, 0.2219], ["Fe", "16i", 0.1482, 0.3374, 0.1657], ["Sb", "8h", 0.1684, 0.652, 0], ["O", "8h", 0.1535, 0.1965, 0], ["O", "8h", 0.1585, 0.4609, 0], ["O", "16i", 0.0427, 0.67, 0.165], ["O", "16i", 0.1523, 0.2011, 0.3371]], "relaxed_in": "r²SCAN+U (U = 2.5 eV on Fe)", "starting_structure": "a guess, made by putting other elements into another crystal's structure, and relaxing or resizing it with learned potentials"}, "values": {"is_altermagnet": false, "largest_spin_moment_within_a_sphere_μB": 3.95, "best_other_order_less_best_altermagnet_meV_per_magnetic_atom": -3.4}, "ground_state": {"method": "r²SCAN+U", "program": "dft", "energy_above_hull_meV_per_atom": 11, "magnetic_order": "antiferromagnetic"}, "notes_on_the_results": {"notes": ["In the calculated order, spins are opposed in all of the Fe–Fe pairs at 3.04 Å and in all at 3.14 Å. The real crystal's pattern can be another.", "It isn't an altermagnet, since an inversion takes one spin's atoms to the other's, which makes the two spins' bands the same at every k-point. Of the orders that were searched, the best altermagnet lies 3.4 meV per Fe higher. That compares the best order of each sort on the structure and k-points of the search's rougher runs, and so leaves out what each gains by relaxing."]}}